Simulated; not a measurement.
{"formula": "Rb5Li6B11O22", "space_group": "C2", "property": "the gap in a hybrid whose exact exchange follows the crystal's screening at every distance", "method": {"name": "a range-separated dielectric-dependent hybrid, starting from the crystal as relaxed in r²SCAN", "program": "dft", "run_in": "DD-RSH-CAM with spin–orbit coupling", "in_general": "DD-RSH-CAM (Chen et al., 2018, Phys. Rev. Materials 2, 073803) has full exact exchange at short range, and at long range a share 1/ε∞, by r²SCAN. Elements beyond Ni bring spin–orbit coupling, except beside some lanthanides. Zero-point motion is omitted. On 37 semiconductors without O or Cu, at measured cells, its mean error was 0.16 eV, and plain HSE06's 0.22. Many oxides' gaps are 0.5 to 1 eV too wide. The DFT code gives the permittivity, the screening and the levels. Our own scripts fit the range, and find the band edges, taking levels between the k-mesh's points from a like hybrid of shorter range."}, "notes": ["The DFT code calculated the crystal as relaxed in r²SCAN, with no atom moved, and made its orbitals self-consistent in the dielectric-dependent hybrid DD-RSH-CAM. Here its share of exact exchange falls from 100% at short range to 42.1% at long range, and the rest is PBE's. The share is half way down when two electrons are 0.35 Å apart."], "values": {"band_gap_by_DD-RSH-CAM_in_eV": 8.99, "excess_of_the_least_direct_gap_over_the_band_gap_by_DD-RSH-CAM_in_eV": 0.16, "electronic_permittivity_by_r²SCAN": 2.37, "inverse_range_of_the_screening_in_Å⁻¹": 1.37}, "structure": {"cell": {"a": 11.636, "b": 7.111, "c": 13.756, "beta": 106.98}, "sites": [["Rb", "2a", 0, 0, 0], ["Rb", "4c", 0.1795, 0.145, 0.7873], ["Rb", "4c", 0.2019, 0.3383, 0.4112], ["Li", "4c", 0.0805, 0.5249, 0.5946], ["Li", "4c", 0.2084, 0.3115, 0.046], ["Li", "4c", 0.2254, 0.6758, 0.7678], ["B", "2b", 0, 0.1488, 0.5], ["B", "4c", 0.0053, 0.8547, 0.4093], ["B", "4c", 0.0127, 0.7161, 0.7654], ["B", "4c", 0.0485, 0.4173, 0.164], ["B", "4c", 0.1457, 0.5602, 0.9257], ["B", "4c", 0.1572, 0.9091, 0.3162], ["O", "2b", 0, 0.3376, 0.5], ["O", "2b", 0, 0.7477, 0.5], ["O", "4c", 0.0462, 0.0453, 0.5892], ["O", "4c", 0.0517, 0.5333, 0.2454], ["O", "4c", 0.0629, 0.4119, 0.9144], ["O", "4c", 0.0633, 0.75, 0.6813], ["O", "4c", 0.07, 0.8637, 0.2253], ["O", "4c", 0.1181, 0.7105, 0.8587], ["O", "4c", 0.1305, 0.8771, 0.4067], ["O", "4c", 0.1408, 0.3125, 0.1587], ["O", "4c", 0.2362, 0.4805, 0.6831], ["O", "4c", 0.2504, 0.0558, 0.0012]], "relaxed_in": "r²SCAN", "starting_structure": "a measured one from the Crystallography Open Database"}, "notes_on_the_results": {"notes": ["The share at long range is the inverse of the electronic permittivity, which by perturbation theory in r²SCAN is 2.37, the mean of the principal values 2.33, 2.36 and 2.43.", "The inverse range, μ = 1.37 Å⁻¹, is fitted to the screening, as calculated at 1240 wavevectors in the random-phase approximation on r²SCAN's bands.", "Band gap in DD-RSH-CAM, with spin–orbit coupling: 8.99 eV, indirect, from a point near k = (0, 0.67, 0) to Γ. The least direct gap is 9.15 eV, at Γ. Without the coupling the band gap is the same. The change that the coupling makes was found on a coarser k-mesh. Here k is in the reciprocal axes of the conventional cell."]}, "run_times": {"this_calculation": ["r²SCAN DFPT permittivity and Born charges with their ground state (44 atoms, 24 k-points, further k-points of its own for the field's response): 18 s on 16 vCPUs (AMD EPYC).", "RPA@r²SCAN dielectric matrix at one q-point with its ground state (44 atoms, 3 k-points, 2,271 empty bands, 100 eV screening cutoff): 3.6 min on 16 vCPUs (AMD EPYC).", "DD-RSH-CAM single point, 2 runs (44 atoms): 2.7 min (9 k-points) and 2.8 min (15 k-points) on 16 vCPUs.", "DD-RSH-CAM's screened stand-in single point with band energies, 2 runs (44 atoms): 2.8 min (9 k-points, bands at 5 k-points) and 4.8 min (15 k-points, bands at 6 k-points) on 16 vCPUs (AMD EPYC).", "r²SCAN+SOC single point with band energies (44 atoms, 15 k-points, with a search for the band edges over many further k-points): 49 s on 16 vCPUs (AMD EPYC).", "DD-RSH-CAM+SOC single point (44 atoms, 9 k-points): 7.7 min on 32 vCPUs (AMD EPYC).", "Together these used 8.9 vCPU-hours."]}}